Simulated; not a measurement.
{"formula": "TaON", "space_group": "P2_1/c", "property": "vacancy", "of": {"defect": "O vacancy", "charge": 0}, "method": {"name": "r²SCAN supercell, relaxed in a fixed cell", "program": "our DFT code", "known_error": "In 25 pure metals the vacancy's energy was 0.3 eV from the measured one on average and up to 1.1 eV off, and O's in twelve oxides 0.8 eV and up to 1.9; no alloy or metallic compound was checked, and of magnetic compounds only two oxides, whose O vacancies were 0.3 and 0.9 eV too high."}, "notes": ["It is in a supercell of 96 atoms that repeats every 10.4 Å.", "In the compound the chemical potential of O is at most its element's, and wherever it is lower, the vacancy costs less by as much.", "Only the neutral defect was calculated, though in a crystal with a gap a charged one may cost less.", "The values leave out spin–orbit coupling.", "The remaining notes are on the crystal's structure and ground state.", "The gap in r²SCAN is typically 20 to 30% too narrow, by our tests."], "caution": "The crystal's structure or ground state is in some doubt; see the notes after the results.", "values": {"formation_energy_with_its_atom_put_in_its_element_eV": 5.87, "the_same_with_no_atom_moved_eV": 6.01, "element_as": "O₂ molecules", "change_of_net_moment_muB": 0.0}, "structure": {"cell": {"a": 4.971, "b": 5.035, "c": 5.186, "beta": 99.63}, "sites": [["Ta", "4e", 0.2069, 0.0453, 0.2839], ["O", "4e", 0.4378, 0.1742, 0.653], ["N", "4e", 0.0558, 0.744, 0.5211]], "relaxed_in": "r²SCAN", "starting_structure": "a measured one from the Crystallography Open Database"}, "ground_state": {"method": "r²SCAN", "program": "our DFT code", "energy_above_hull_meV_per_atom": 0, "magnetic_order": "none"}, "notes_on_the_results": {"notes": ["Relaxing moves the nearest atoms: 3 Ta by 0.01 Å outwards on average.", "The crystal's gap in r²SCAN is 2.34 eV, and the vacancy leaves 2.0 electrons in it, about 1.8 eV above the valence band.", "A learned potential (PET-OMat) gave DFT its first guess, and found no other low minimum by pushing the atoms around this vacancy.", "The remaining notes are on the crystal's structure and ground state.", "Only estimates put some other structures of this formula higher, so one may still be lower. They rest partly on a stored DFT result in ABINIT's r²SCAN, shifted by a fit to the scale of our DFT code's r²SCAN, and partly on a structure that a learned potential relaxed, and DFT didn't."]}, "run_times": {"this_property": ["The learned potential PET-OMat, relaxations of a supercell with a vacancy (95 atoms, 1 defect position): 58 s on 16 vCPUs (Intel Xeon).", "Our DFT code, r²SCAN relaxation in a fixed cell, 2 runs (6 k-points): 3.4 min (96 atoms, 4 steps) and 5.0 min (95 atoms, 7 steps) on 16 vCPUs.", "Our DFT code, r²SCAN single point, 4 runs (95 atoms): from 32 s (6 k-points) to 3.1 min (6 k-points, spin-polarised) on 16 vCPUs, summing to 7.6 min.", "Our DFT code, r²SCAN single point, 2 runs (12 atoms): 3 s (48 k-points) and 6 s (160 k-points) on 4 vCPUs (AMD EPYC).", "Together these used 4.5 vCPU-hours.", "Its runs, timed or not, include those on the perfect crystal, but not any shared ones behind its element's energy."]}}